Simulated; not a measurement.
{"formula": "SnSe", "space_group": "Fm-3m", "property": "pair of antisites", "of": {"defect": "Se and Sn on each other's sites", "charge": 0}, "method": {"name": "r²SCAN+rVV10 supercell, relaxed in a fixed cell", "program": "dft", "known_error": "It wasn't checked against measurement; in our tests larger cells changed it by up to 0.52 eV, and may change it by more where the two atoms aren't neighbours or leave their sites."}, "notes": ["Two nearby atoms of unlike elements, from among Se and Sn, were exchanged in a supercell of 64 atoms that repeats every 12.0 Å, and all atoms were relaxed in the fixed cell.", "The values leave out spin–orbit coupling.", "The remaining notes are on the crystal's structure and ground state.", "A real form can lie above another if it is made at high pressure or temperature. DFT can also misrank two forms, as r²SCAN puts rutile above anatase, and hcp Co above bcc.", "The ground state's two gaps alone don't show whether spin–orbit coupling has inverted the bands."], "caution": "The crystal's structure or ground state is in some doubt; see the notes after the results.", "structure": {"cell": {"a": 5.982}, "sites": [["Sn", "4a", 0, 0, 0], ["Se", "4b", 0.5, 0.5, 0.5]], "relaxed_in": "r²SCAN+rVV10", "starting_structure": "a calculated one from the Materials Project"}, "values": {"energy_to_exchange_two_nearby_atoms_eV": 2.07}, "ground_state": {"method": "r²SCAN+rVV10", "program": "dft", "energy_above_hull_meV_per_atom": 40, "magnetic_order": "none"}, "notes_on_the_results": {"notes": ["The pair is Se–Sn (2.99 Å), whose exchange takes 2.07 eV.", "The mean distance to the atoms that were nearest to each site goes from 2.99 to 2.99 Å with Sn on Se's site (5 Sn and 1 Se, which end at 2.54 to 3.24 Å) and from 2.99 to 3.10 Å with Se on Sn's site (1 Sn and 5 Se, which end at 2.54 to 3.43 Å). Those atoms are each site's nearest before the swap, and needn't be so afterwards. The only distance that shortens by 0.4 Å or more, to under 3.6 Å, is Se–Sn, from 2.99 to 2.54 Å.", "The final run's finer k-points raised the swap's energy by 0.31 eV, which is included. A learned potential (PET-OMat) gave DFT its first guess, and found no other low minimum by pushing the atoms around this pair, leaving aside any in which it goes back. The relaxation kept any symmetry that the pair has, which may be all that stops its atoms from going back.", "The remaining notes are on the crystal's structure and ground state.", "The crystal lies 40 meV per atom above another structure of this formula, one from the Materials Project in space group Pnma.", "The ground state's bands, in r²SCAN+rVV10, touch or overlap only slightly, and that functional can close a real gap."]}, "run_times": {"this_property": ["The learned potential PET-OMat, relaxations of a supercell with an antisite pair (64 atoms, 1 defect position): 25 s on 16 vCPUs (Intel Xeon).", "r²SCAN+rVV10 relaxation in a fixed cell, 2 runs (64 atoms, 2×2×2 k-mesh): 51 s (5 steps) and 1.9 min (6 steps) on 16 vCPUs (AMD EPYC).", "r²SCAN+rVV10 single point, 4 runs (64 atoms): from 70 s to 77 s (both of those: 2×2×2 k-mesh, spin-polarised) on 16 vCPUs (AMD EPYC), summing to 4.9 min.", "r²SCAN+rVV10 single point, 2 runs (2 atoms): 5 s (1,024 k-points) and 5 s (256 k-points) on 4 vCPUs (AMD EPYC).", "Together these used 2.2 vCPU-hours.", "Its runs, timed or not, include those on the perfect crystal."]}}